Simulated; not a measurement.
{"formula": "Pb3O4", "space_group": "P4_2/mbc", "property": "a U for most anions' p and metals' d shells, and the gap", "method": {"name": "ACBN0, starting from the crystal as relaxed in r²SCAN", "program": "Octopus 16.4; Quantum ESPRESSO 7.5", "run_in": "PBEsol+U by ACBN0", "as_run": ["Octopus calculated a U, less its J, for each shell below, from its own orbitals and occupations by ACBN0, self-consistently in PBEsol, without spin or spin–orbit coupling and with no atom moved."], "by_quantity": ["band gap: PBEsol with ACBN0's U's"], "in_general": "ACBN0 gives most anions' p shells and most metals' filled or filling d shells a U, from their Hartree–Fock energy, self-consistently in PBEsol without spin–orbit coupling. Its orbitals aren't orthogonalised, which can change gaps by 1 eV. A magnet starts from its ground state's order, and its orbitals' states aren't searched. On 67 crystals, four magnetic, our tests missed measured gaps by 0.5 eV on average, and by up to 2.4. Octopus calculates the U's and the bands, and Quantum ESPRESSO checks the gap with the same U's. Our own scripts read the gaps from them."}, "notes": ["Octopus calculated a U, less its J, for each shell below, from its own orbitals and occupations by ACBN0, self-consistently in PBEsol, without spin or spin–orbit coupling and with no atom moved.", "The band edges were sought on the k-mesh, and at the ground state's own edges and nearest valleys."], "values": {"band_gap_by_ACBN0_in_eV": 1.65, "mean_U_of_the_most_electronegative_anion's_p_shell_by_ACBN0_in_eV": 7.4}, "structure": {"cell": {"a": 8.902, "c": 6.631}, "sites": [["Pb", "4d", 0, 0.5, 0.25], ["Pb", "8h", 0.1453, 0.1641, 0], ["O", "8g", 0.3289, 0.8289, 0.25], ["O", "8h", 0.0945, 0.6342, 0]], "relaxed_in": "r²SCAN", "starting_structure": "a measured one from the Crystallography Open Database"}, "notes_on_the_results": {"notes": ["Hubbard U: Pb1 5d 13.78, Pb2 5d 14.30, O1 2p 7.41 and O2 2p 7.45 eV. No other shell gets one. A state counts towards a U by its share on that shell, so the U is smaller, often by half, where the shell's band mixes with another.", "Band gap: those U's give 1.65 eV (Quantum ESPRESSO, which checks it, gives 1.65 eV). It is indirect, and the least direct one is 1.71 eV. In plain PBEsol, on the same structure, the gap is 1.17 eV."]}, "run_times": {"this_calculation": ["Octopus, PBEsol ACBN0 self-consistent DFT+U ground state with a second run without U (28 atoms, 2×2×2 k-mesh, 40×52×52 real-space grid): 2.4 h on 16 vCPUs (AMD EPYC)."]}}